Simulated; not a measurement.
{"formula": "Sc3ZrIr4", "space_group": "R-3m", "property": "plasma frequency and Fermi velocity", "method": {"name": "r²SCAN", "program": "The DFT code and BoltzTraP2 26.3.1", "known_error": "In our tests on 28 metals, its plasma frequencies missed the measured ones by 13% in the median and were mostly too high, most of all in the magnets Fe and FeSn, at 1.7 and 2.6 times the measured."}, "notes": ["BoltzTraP2 interpolated the bands from 1030 irreducible k-points. The sums over the Fermi surface are at 300 K, without spin–orbit coupling. The plasma frequency is Drude's, unscreened. All electrons are taken to have one mean free path λ, which isn't calculated. Correlations that make electrons heavier are left out.", "These are the figures of the magnetic order that is given, and can change much with that order."], "caution": "The crystal's structure or ground state is in some doubt; see the notes after the results.", "values": {"plasma_frequency_eV": 4.93, "rms_fermi_velocity_1e5_m_per_s": 6.13, "resistivity_times_mean_free_path_1e-16_ohm_m2": 13.6, "lowest_plasma_frequency_eV": 4.9, "highest_plasma_frequency_eV": 4.95, "resistivity_times_mean_free_path_along_best_axis_1e-16_ohm_m2": 13.5, "resistivity_times_mean_free_path_along_worst_axis_1e-16_ohm_m2": 13.8, "spin_polarisation_of_current_percent": 76}, "structure": {"cell": {"a": 4.583, "c": 22.445}, "sites": [["Sc", "3a", 0, 0, 0], ["Sc", "6c", 0, 0, 0.252], ["Zr", "3b", 0, 0, 0.5], ["Ir", "6c", 0, 0, 0.1259], ["Ir", "6c", 0, 0, 0.3759]], "relaxed_in": "r²SCAN", "starting_structure": "a calculated one from the Alexandria database"}, "ground_state": {"method": "r²SCAN", "program": "dft", "energy_above_hull_meV_per_atom": 27, "magnetic_order": "ferromagnetic", "kind_of_order_is_decided_in_this_method": false}, "notes_on_the_results": {"notes": ["The plasma frequency is 4.95 eV in the ab plane and 4.90 along c, with a root mean square of 4.93.", "The resistivity times λ is 13.5 × 10⁻¹⁶ Ω m² in the ab plane and 13.8 along c, with a harmonic mean of 13.6.", "The mean plasma frequency is 4.62 eV for the majority spin and 1.72 eV for the minority spin, which add in squares. In these sums the two spins have 0.29 and 0.13 states per eV and atom, with root-mean-square velocities of 6.90 and 3.88 × 10⁵ m/s. With one relaxation time, the current's spin polarisation is 76%, in favour of the majority spin.", "The remaining notes are on the crystal's structure and ground state.", "The magnetic order is undecided, since the lowest states are too close to rank with confidence. DFT often gives a metal weak moments that the real one lacks, so this one's may not be real."]}, "run_times": {"this_property": ["r²SCAN single point with band energies, 8 runs (8 atoms, 864 k-points, spin-polarised): from 15 s (bands at 58 k-points) to 29 s (bands at 515 k-points) on 16 vCPUs (AMD EPYC), summing to 3.1 min.", "BoltzTraP2, band interpolation and Boltzmann transport, 4 runs (8 atoms): from 9 s (10 bands, 58 irreducible k-points) to 16 s (11 bands, 1,030 irreducible k-points) on 4 vCPUs (AMD EPYC), summing to 50 s.", "Together these used 53 vCPU-minutes."]}}